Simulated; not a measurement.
{"formula": "Li7Nb8O24", "space_group": "P1", "property": "surface energy and band edges", "of": {"face": "(0 1 -1)", "terminations": ["8 Li, with 8 O at 0.38 Å beneath it as cut", "8 O, with Nb at 0.52 Å beneath it as cut"]}, "method": {"name": "r²SCAN on a slab", "program": "dft"}, "notes": ["The cut breaks 21.2 Li–O (2.00 to 2.34 Å) and 7.1 Nb–O (2.04 to 2.27 Å) bonds per nm², for the two new faces together.", "The slab's two sides differ, so its energy and stress are their means, and any pair of numbers is in the order of the terminations.", "The slab is bare and stoichiometric. A learned potential (PET-OMat) chose its cut.", "The remaining notes are on the crystal's structure and ground state.", "Where the moments lie on non-metals, the gap in r²SCAN can be far narrower than a hybrid functional's.", "r²SCAN can choose the wrong magnetic order, or give one to a crystal that really has none."], "caution": "Some of these results are doubtful; see the notes after them.", "structure": {"cell": {"a": 7.524, "b": 9.14, "c": 13.611, "alpha": 90.1, "beta": 75.2, "gamma": 70.89}, "sites": [["Li", "1a", 0, 0, 0], ["Li", "1a", -0.0001, 0.5015, 0.4993], ["Li", "1a", 0.1276, 0.1263, 0.6286], ["Li", "1a", 0.1251, 0.6292, 0.1229], ["Li", "1a", 0.2466, 0.2593, 0.2531], ["Li", "1a", 0.2623, 0.7518, 0.7479], ["Li", "1a", 0.3673, 0.8811, 0.377], ["Li", "1a", 0.3796, 0.3793, 0.8738], ["Li", "1a", 0.4938, 0.0098, -0.0038], ["Li", "1a", 0.4925, 0.5184, 0.502], ["Li", "1a", 0.6269, 0.6227, 0.124], ["Li", "1a", 0.6116, 0.1341, 0.6318], ["Li", "1a", 0.8818, 0.3743, 0.876], ["Li", "1a", 0.8867, 0.878, 0.3785], ["Nb", "1a", 0.0046, 0.8464, 0.5741], ["Nb", "1a", 0.0076, 0.3505, 0.0737], ["Nb", "1a", 0.1353, 0.9804, 0.1966], ["Nb", "1a", 0.1344, 0.4837, 0.6989], ["Nb", "1a", 0.259, 0.1044, 0.821], ["Nb", "1a", 0.2602, 0.6051, 0.3203], ["Nb", "1a", 0.3752, 0.7324, 0.9485], ["Nb", "1a", 0.3729, 0.2353, 0.4558], ["Nb", "1a", 0.5065, 0.3577, 0.0699], ["Nb", "1a", 0.5077, 0.8552, 0.5717], ["Nb", "1a", 0.6429, 0.483, 0.696], ["Nb", "1a", 0.6274, 1.0112, 0.2071], ["Nb", "1a", 0.7582, 0.11, 0.8199], ["Nb", "1a", 0.7558, 0.6201, 0.3174], ["Nb", "1a", 0.8678, 0.2491, 0.4304], ["Nb", "1a", 0.8848, 0.7272, 0.9382], ["O", "1a", 0.0105, 0.6486, 0.6039], ["O", "1a", 0.0363, 0.6748, 0.803], ["O", "1a", 0.0537, 0.205, 0.964], ["O", "1a", 0.0765, 0.2206, 0.1721], ["O", "1a", 0.0816, 0.7471, 0.9988], ["O", "1a", 0.1122, 0.2757, 0.4042], ["O", "1a", 0.1294, 0.7828, 0.2337], ["O", "1a", 0.1414, 0.8034, 0.4328], ["O", "1a", 0.1777, 0.3294, 0.5881], ["O", "1a", 0.1963, 0.3448, 0.7964], ["O", "1a", 0.21, 0.8648, 0.6231], ["O", "1a", 0.2409, 0.3986, 0.0294], ["O", "1a", 0.2554, 0.908, 0.8588], ["O", "1a", 0.2667, 0.9303, 0.0576], ["O", "1a", 0.3027, 0.4547, 0.2145], ["O", "1a", 0.3154, 0.4721, 0.4226], ["O", "1a", 0.341, 0.9889, 0.2471], ["O", "1a", 0.3703, 0.5186, 0.6524], ["O", "1a", 0.3719, 0.0359, 0.4841], ["O", "1a", 0.3926, 0.0515, 0.6811], ["O", "1a", 0.4313, 0.5867, 0.839], ["O", "1a", 0.4313, 0.5964, 0.0491], ["O", "1a", 0.4641, 0.1166, 0.8719], ["O", "1a", 0.4914, 0.6517, 0.278], ["O", "1a", 0.5069, 0.1804, 0.3102], ["O", "1a", 0.5089, 0.1541, 0.1071], ["O", "1a", 0.5478, 0.7137, 0.4604], ["O", "1a", 0.5578, 0.7164, 0.6678], ["O", "1a", 0.5904, 0.2369, 0.4998], ["O", "1a", 0.6092, 0.7824, 0.9245], ["O", "1a", 0.622, 0.29, 0.7359], ["O", "1a", 0.6432, 0.3025, 0.931], ["O", "1a", 0.6873, 0.8239, 0.0937], ["O", "1a", 0.694, 0.8507, 0.2954], ["O", "1a", 0.7117, 0.3768, 0.1145], ["O", "1a", 0.7428, 0.8983, 0.5288], ["O", "1a", 0.7448, 0.4207, 0.3631], ["O", "1a", 0.7743, 0.4232, 0.5575], ["O", "1a", 0.8056, 0.9805, 0.7012], ["O", "1a", 0.8178, 0.9716, 0.9174], ["O", "1a", 0.8447, 0.4831, 0.7504], ["O", "1a", 0.8727, 0.0206, 0.1511], ["O", "1a", 0.8875, 0.5331, 0.9783], ["O", "1a", 0.8936, 0.5542, 0.1806], ["O", "1a", 0.9303, 0.0772, 0.3394], ["O", "1a", 0.9586, 0.098, 0.5412], ["O", "1a", 0.961, 0.6185, 0.3721], ["O", "1a", 0.9943, 0.1523, 0.7807]], "relaxed_in": "r²SCAN", "starting_structure": "a calculated one from the Materials Project", "slab": {"atoms": 234, "thickness_A": 22.6, "surface_cell": {"a": 7.52, "b": 15.09, "gamma": 86.0}}}, "values": {"mean_surface_energy_J_per_m2": null, "ionisation_energy_eV": null, "electron_affinity_eV": null}, "ground_state": {"method": "r²SCAN", "program": "dft", "energy_above_hull_meV_per_atom": 41, "magnetic_order": "ferromagnetic", "kind_of_order_is_decided_in_this_method": false}, "notes_on_the_results": {"notes": ["As cut, the slab has an electric field inside, from a polar cut or from charge that passes between its sides, and it wasn't relaxed. Another termination of this face needn't have one. Such a field tilts a slab's levels, and makes its energy depend on its thickness. So its figures are unreliable, and none is given as a value.", "The remaining notes are on the crystal's structure and ground state.", "The magnetic order is undecided, since the lowest states are too close to rank with confidence."], "on_the_method": {"known_error": "None applies, since it gives no value."}}, "run_times": {"this_property": ["The learned potential PET-OMat, first guess at the structure, which DFT may not use (78 atoms): 40 s on 4 vCPUs (AMD EPYC).", "The learned potential PET-OMat, screening and relaxations of candidate slabs, 9 runs: from 9 s (at most 96 atoms) to 25 min (at most 200 atoms, 12 faces) on 16 vCPUs, summing to 59 min.", "r²SCAN single point, 23 runs (spin-polarised): from 41 s (78 atoms, 6 k-points, cell with vacuum) to 15 min (234 atoms, 6 k-points, cell with vacuum) on 16 vCPUs, summing to 2.3 h.", "r²SCAN single point, 16 runs (spin-polarised): from 6.0 min (78 atoms, 256 k-points) to 71 min (234 atoms, 32 k-points, cell with vacuum) on 32 vCPUs, summing to 8.0 h.", "r²SCAN relaxation in a fixed cell, 7 runs (spin-polarised, cell with vacuum): from 2.3 min (78 atoms, 6 k-points, 11 steps) to 45 min (234 atoms, 6 k-points, 34 steps) on 16 vCPUs, summing to 97 min.", "r²SCAN relaxation in a fixed cell (234 atoms, 15 k-points, spin-polarised, cell with vacuum, 26 steps): 81 min on 32 vCPUs (Intel Xeon).", "r²SCAN single point with band energies, 2 runs (spin-polarised): 41 s (78 atoms, 12 k-points, bands at 1 k-point) and 9.4 min (156 atoms, 16 k-points, bands at 17 k-points, cell with vacuum) on 16 vCPUs (AMD EPYC).", "r²SCAN single point with band energies (156 atoms, 48 k-points, bands at 17 k-points, spin-polarised, cell with vacuum): 22 min on 32 vCPUs (Intel Xeon).", "HSE06 single point with band energies (78 atoms, 6 k-points, bands at 1 k-point, spin-polarised): 1.8 min on 32 vCPUs (AMD EPYC).", "HSE06 single point, 2 runs (78 atoms, spin-polarised, cell with vacuum): 6.8 min (9 k-points) and 13 min (6 k-points) on 16 vCPUs.", "HSE06 single point (156 atoms, 6 k-points, spin-polarised, cell with vacuum): 38 min on 32 vCPUs (Intel Xeon).", "Together these used 420 vCPU-hours.", "These runs were for 9 cuts of its faces together."]}}